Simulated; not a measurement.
{"material": "amorphous SiO₂/largely crystalline HfO₂ with an oxide layer of Ga, at 3.6×10¹⁴ cations/cm²", "family": "thinner and thicker dipole layers between amorphous silica and largely crystalline hafnia", "design": {"dopant": "Ga", "codopant": null, "share": 50, "cations": 4}, "added_cations_1e14_per_cm2": {"Ga": 3.63}, "method": "Learned potentials made this structure. NEP89 quenched the two films, and PET-MAD relaxed them, and then, with every mass set to 25 u, melted the middle of the stack at 5000 K, held it at 3200 K for 4.5 ps, cooled it to 1400 K in 9 ps and then to 100 K, and relaxed it. r²SCAN at 500 eV (PAW, Γ point, dipole correction) then relaxed it for up to 12 steps, towards 0.12 eV/Å. Atoms tagged 0 stayed where the potentials put them, and those tagged 2 moved as one body. The undoped stacks' and crystalline oxides' values were calculated beforehand in the DFT code, with the same PAW files. A threshold shift is the vacuum step of a blank, which is the same stack with a layer of HfO₂, less this stack's. The blank's layer has as many cations as this one. What HSE06 adds to the blank is taken from a blank with eight. No cell was tested for whether bonds still join the silica to the hafnia.", "check_against_measurements": "At this dose the method failed its check. With La, Al and Y, mean shifts from the blank were 0.165 V off, where predicting no shift gives 0.166, though the three came out in the measured order. From the stack with no layer, which wasn't the check's zero, they were 0.05 V off. The measured values were interpolated or scaled from other doses, and the other elements and quantities are unchecked at this one. No measured shift was compared for Ga.", "limits": "There is no silicon channel, gate metal or fixed charge, and the layer was put at the interface by hand. The potentials have no explicit long-range electrostatics. PET-MAD's energies favour large dipoles more than r²SCAN's do, so it probably exaggerates differences between layers. The slab's free faces can set its gap. The melt's height is fixed by an assumed volume for each oxide, which the added thickness mostly repeats.", "note": "This is one small glass. Its step scatters from glass to glass by 0.6 to 1.2 V, depending on the layer, so only the mean of many is a prediction. A state's shares are as the DFT code divides it among the atoms, and another division would give other shares.", "zero_of_the_shifts": "The blank only adds HfO₂ to HfO₂, which should shift nothing, yet its vacuum step lies 0.21 ± 0.05 V from that of the stack with no layer, for an unknown cause. So the zero of these shifts is unsure by about that much, and those from the blank were mostly more negative than the measured ones.", "threshold_shift_of_all_cells_V": {"mean": 0.1, "standard_error": 0.074, "cells": 126, "mean_from_the_stack_with_no_layer": 0.311}, "r2SCAN": {"vacuum_step_hafnia_less_silica_eV": -1.892, "slab_gap_eV": 3.614, "highest_filled_state_shares": {"O": 0.94, "Si": 0.0, "Hf": 0.05, "Ga": 0.0}, "lowest_empty_state_shares": {"O": 0.46, "Si": 0.0, "Hf": 0.19, "Ga": 0.36}, "threshold_shift_V": 1.084, "largest_force_left_eV_per_angstrom": 0.06, "dopants": {"Ga": {"effective_coordination_number": 4.24, "oxygen_bond_angstrom": 1.892, "share_of_its_oxygens_on_Si": 0.13, "share_of_its_oxygens_on_Hf": 0.93}}, "Si_O_Si_bridges": 42, "oxygens_on_one_Si": 12, "O_O_bonds": 0}, "HSE06_on_that_structure": {"vacuum_step_hafnia_less_silica_eV": -2.038, "slab_gap_eV": 4.708}, "structure_from_the_learned_potentials": {"cell_angstrom": [10.5, 10.5, 27.0], "elements": "O Si Si O O Si Si O O Si O O Si O O O O O Si O O O O O O O O O Si O O Si O O O Si Si O O O Si O O O Si O O Si O O Si Si Si O Si O O O O Si O O Si Si Si O Si Si O O O O Hf Hf O Hf Hf O O O Hf Hf O O O O O O O O O O Hf O O O Hf Hf Hf O O O O O O Hf O Hf O O O O O O O O O Hf Hf Hf O O O Hf O O O Hf O O Hf Hf Hf O O Hf O O Hf O O Hf O Hf Ga O O O O O Ga Ga Ga O", "tags": "1000101111101001001100001010101011101111000010000101110001101010001001101211121122121222121222211212211122211212112222212111111212112122221111221111111111", "positions_angstrom": [[0.887, 8.461, 9.891], [2.773, 7.508, 5.989], [5.548, 6.995, 6.793], [3.584, 1.217, 7.734], [2.828, 1.862, 10.369], [3.217, 6.475, 8.499], [0.011, 4.28, 10.188], [2.966, 2.65, 13.188], [4.025, 10.147, 9.83], [4.011, 9.599, 11.387], [8.066, 2.482, 9.31], [2.497, 7.604, 7.588], [2.609, 1.646, 11.987], [8.548, 8.969, 5.831], [0.393, 4.509, 6.568], [0.894, 9.578, 12.503], [6.854, 7.806, 7.305], [10.115, 5.268, 8.931], [3.909, 1.19, 9.334], [5.546, 9.265, 11.749], [9.142, 8.653, 8.401], [6.147, 5.694, 6.031], [2.276, 0.732, 5.602], [8.913, 0.657, 7.368], [1.404, 4.667, 10.942], [10.33, 0.14, 5.224], [0.981, 1.551, 12.02], [8.212, 4.478, 7.275], [1.288, 8.379, 11.471], [4.796, 1.503, 5.452], [9.131, 4.281, 11.064], [2.027, 4.667, 6.521], [2.949, 6.541, 10.071], [10.391, 0.203, 9.692], [5.24, 2.082, 9.649], [0.05, 9.358, 8.822], [5.339, 3.699, 9.457], [3.481, 0.316, 12.341], [9.09, 0.94, 11.664], [8.462, 8.488, 11.956], [6.69, 4.342, 6.732], [7.545, 0.778, 5.108], [4.416, 7.71, 5.837], [2.776, 3.269, 6.112], [10.428, 1.356, 10.788], [5.593, 3.934, 7.874], [2.401, 5.958, 5.553], [9.656, 5.201, 7.383], [9.346, 6.672, 6.772], [0.138, 2.691, 9.865], [8.824, 0.057, 5.836], [2.96, 5.173, 10.959], [9.429, 7.509, 12.867], [2.922, 8.416, 11.616], [1.202, 10.078, 5.929], [2.55, 5.073, 8.009], [4.798, 6.534, 8.153], [0.344, 7.169, 12.067], [3.987, 4.262, 10.106], [6.364, 1.635, 5.865], [6.586, 4.4, 10.205], [6.475, 1.238, 7.447], [7.795, 3.423, 10.662], [3.366, 1.736, 6.218], [7.773, 1.135, 8.43], [0.888, 9.844, 7.52], [4.497, 5.382, 13.775], [8.456, 7.984, 7.097], [6.737, 3.186, 5.62], [3.563, 5.371, 12.435], [7.43, 0.02, 9.596], [1.851, 8.677, 5.336], [4.32, 9.138, 17.747], [4.508, 2.265, 21.466], [6.2, 9.828, 18.273], [6.276, 0.597, 15.431], [8.14, 9.489, 17.686], [2.757, 1.117, 21.891], [3.772, 4.659, 15.034], [2.885, 4.928, 18.239], [2.755, 10.183, 20.363], [6.26, 10.181, 20.361], [8.651, 6.153, 13.257], [4.507, 3.518, 19.885], [4.834, 6.948, 14.1], [6.26, 8.808, 21.831], [9.758, 8.808, 21.843], [8.018, 8.77, 19.88], [0.879, 6.184, 16.882], [2.755, 6.37, 21.892], [5.262, 7.367, 17.114], [4.508, 0.794, 20.076], [9.755, 4.928, 20.368], [8.007, 6.046, 20.072], [6.258, 1.116, 21.89], [1.102, 3.83, 15.426], [6.005, 7.838, 15.366], [4.507, 7.516, 21.463], [8.019, 5.838, 17.623], [0.999, 8.77, 19.88], [8.01, 3.52, 19.883], [9.912, 10.294, 18.218], [5.977, 4.682, 13.661], [7.94, 4.113, 16.467], [1.006, 0.797, 20.074], [2.754, 4.929, 20.37], [4.506, 6.043, 20.077], [1.21, 0.807, 17.334], [2.318, 2.479, 17.263], [6.259, 3.558, 21.838], [2.946, 7.629, 17.976], [8.009, 0.797, 20.071], [1.477, 1.112, 15.294], [7.439, 9.259, 15.819], [1.006, 3.519, 19.887], [2.753, 8.809, 21.831], [6.257, 6.368, 21.89], [8.009, 2.264, 21.465], [6.257, 4.93, 20.367], [0.914, 7.872, 17.728], [4.508, 8.768, 19.88], [10.19, 2.369, 17.142], [7.59, 1.167, 16.927], [7.367, 10.036, 11.506], [7.405, 6.416, 15.731], [9.07, 7.655, 17.688], [9.67, 4.801, 18.279], [8.009, 7.516, 21.463], [0.994, 9.308, 16.321], [9.753, 3.556, 21.841], [0.407, 9.89, 14.369], [7.762, 4.86, 14.398], [1.004, 7.517, 21.464], [4.829, 1.884, 15.518], [9.754, 6.364, 21.892], [9.758, 10.178, 20.365], [9.757, 1.113, 21.892], [1.005, 6.044, 20.076], [3.071, 2.795, 15.192], [6.17, 5.32, 18.289], [2.738, 10.302, 18.22], [1.092, 4.255, 17.444], [2.757, 3.559, 21.842], [1.006, 2.263, 21.469], [4.327, 6.03, 18.037], [7.01, 0.507, 13.542], [9.587, 0.866, 14.467], [7.27, 2.68, 11.977], [4.882, 9.598, 15.797], [9.766, 8.302, 14.25], [8.372, 1.784, 13.177], [10.408, 2.462, 15.123], [8.402, 2.692, 17.525], [8.992, 3.256, 14.144]]}, "structure_after_r2SCAN": {"cell_angstrom": [10.5, 10.5, 27.0], "elements": "O Si Si O O Si Si O O Si O O Si O O O O O Si O O O O O O O O O Si O O Si O O O Si Si O O O Si O O O Si O O Si O O Si Si Si O Si O O O O Si O O Si Si Si O Si Si O O O O Hf Hf O Hf Hf O O O Hf Hf O O O O O O O O O O Hf O O O Hf Hf Hf O O O O O O Hf O Hf O O O O O O O O O Hf Hf Hf O O O Hf O O O Hf O O Hf Hf Hf O O Hf O O Hf O O Hf O Hf Ga O O O O O Ga Ga Ga O", "tags": "1000101111101001001100001010101011101111000010000101110001101010001001101211121122121222121222211212211122211212112222212111111212112122221111221111111111", "positions_angstrom": [[0.952, 8.435, 9.792], [2.773, 7.508, 5.989], [5.548, 6.995, 6.793], [3.584, 1.217, 7.734], [2.787, 1.841, 10.288], [3.217, 6.475, 8.499], [0.005, 4.26, 10.149], [3.033, 2.794, 13.003], [4.132, 10.181, 9.842], [4.057, 9.646, 11.398], [8.051, 2.495, 9.29], [2.497, 7.604, 7.588], [2.618, 1.705, 11.91], [8.548, 8.969, 5.831], [0.393, 4.509, 6.568], [0.902, 9.658, 12.25], [6.854, 7.806, 7.305], [10.115, 5.268, 8.931], [3.94, 1.206, 9.314], [5.571, 9.288, 11.836], [9.142, 8.653, 8.401], [6.147, 5.694, 6.031], [2.276, 0.732, 5.602], [8.913, 0.657, 7.368], [1.377, 4.635, 10.912], [10.33, 0.14, 5.224], [0.975, 1.624, 12.006], [8.212, 4.478, 7.275], [1.366, 8.388, 11.358], [4.796, 1.503, 5.452], [9.139, 4.262, 11.03], [2.027, 4.667, 6.521], [2.898, 6.555, 10.056], [10.398, 0.186, 9.706], [5.235, 2.13, 9.669], [0.05, 9.358, 8.822], [5.328, 3.748, 9.454], [3.475, 0.376, 12.314], [9.057, 1.038, 11.581], [8.538, 8.572, 11.812], [6.69, 4.342, 6.732], [7.545, 0.778, 5.108], [4.416, 7.71, 5.837], [2.776, 3.269, 6.112], [10.437, 1.379, 10.749], [5.593, 3.934, 7.874], [2.401, 5.958, 5.553], [9.656, 5.201, 7.383], [9.346, 6.672, 6.772], [0.139, 2.68, 9.792], [8.824, 0.057, 5.836], [2.9, 5.185, 10.929], [9.51, 7.612, 12.733], [2.986, 8.449, 11.57], [1.202, 10.078, 5.929], [2.55, 5.073, 8.009], [4.798, 6.534, 8.153], [0.433, 7.204, 11.997], [3.988, 4.297, 10.134], [6.364, 1.635, 5.865], [6.602, 4.486, 10.12], [6.475, 1.238, 7.447], [7.774, 3.481, 10.598], [3.366, 1.736, 6.218], [7.773, 1.135, 8.43], [0.888, 9.844, 7.52], [4.404, 5.589, 13.654], [8.456, 7.984, 7.097], [6.737, 3.186, 5.62], [3.382, 5.467, 12.416], [7.41, 0.021, 9.567], [1.851, 8.677, 5.336], [4.247, 9.39, 17.341], [4.443, 2.602, 21.046], [6.119, 10.169, 17.836], [6.208, 0.829, 15.214], [8.091, 9.783, 17.315], [2.692, 1.454, 21.47], [3.784, 4.902, 14.994], [2.81, 5.224, 17.842], [2.689, 10.52, 19.942], [6.195, 10.518, 19.94], [8.706, 6.259, 13.046], [4.442, 3.855, 19.464], [4.653, 7.173, 13.871], [6.194, 9.146, 21.41], [9.692, 9.145, 21.422], [7.953, 9.107, 19.459], [0.824, 6.443, 16.441], [2.69, 6.707, 21.471], [5.232, 7.648, 16.723], [4.442, 1.131, 19.655], [9.69, 5.265, 19.946], [7.942, 6.383, 19.651], [6.193, 1.454, 21.469], [1.092, 4.063, 15.081], [5.947, 8.111, 14.951], [4.442, 7.853, 21.042], [7.945, 6.151, 17.214], [0.934, 9.107, 19.459], [7.944, 3.857, 19.462], [9.848, 10.617, 17.824], [5.869, 4.918, 13.419], [7.852, 4.381, 16.141], [0.941, 1.134, 19.653], [2.689, 5.266, 19.949], [4.441, 6.38, 19.656], [1.143, 1.07, 17.029], [2.256, 2.744, 16.987], [6.194, 3.895, 21.417], [2.888, 7.882, 17.585], [7.944, 1.134, 19.65], [1.474, 1.359, 15.001], [7.387, 9.497, 15.496], [0.941, 3.856, 19.466], [2.688, 9.146, 21.41], [6.192, 6.705, 21.469], [7.944, 2.601, 21.044], [6.192, 5.267, 19.946], [0.852, 8.085, 17.348], [4.443, 9.106, 19.459], [10.148, 2.679, 16.831], [7.584, 1.457, 16.609], [7.381, 10.081, 11.463], [7.322, 6.666, 15.334], [9.037, 7.945, 17.322], [9.606, 5.126, 17.874], [7.944, 7.853, 21.042], [1.004, 9.559, 16.008], [9.688, 3.893, 21.42], [0.418, 10.099, 14.092], [7.682, 5.012, 14.098], [0.939, 7.854, 21.043], [4.804, 2.139, 15.347], [9.689, 6.701, 21.471], [9.692, 10.515, 19.944], [9.692, 1.45, 21.471], [0.94, 6.382, 19.655], [3.062, 3.024, 14.998], [6.101, 5.61, 17.878], [2.716, 10.6, 17.831], [1.022, 4.535, 17.07], [2.692, 3.896, 21.422], [0.941, 2.6, 21.048], [4.268, 6.268, 17.543], [6.952, 0.642, 13.353], [9.551, 1.019, 14.308], [7.193, 2.842, 11.94], [4.803, 9.834, 15.402], [9.823, 8.465, 14.083], [8.327, 1.912, 13.058], [10.416, 2.674, 14.818], [8.359, 2.993, 17.215], [8.958, 3.424, 13.938]]}, "run_times": ["melt and quench of 2 cells with the learned potential PET-MAD, 64 runs (154 atoms): 1,950 to 4,652 s each on 4 vCPUs (AMD EPYC, Intel Xeon).", "r²SCAN relaxation, 128 runs (154 atoms): 86 to 663 s each on 16 vCPUs (AMD EPYC, Intel Xeon).", "HSE06 single point, 4 runs (154 atoms): 330 to 685 s each on 16 vCPUs (AMD EPYC, Intel Xeon)."]}